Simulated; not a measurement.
{"formula": "CsInO2", "space_group": "Pna2_1", "property": "electric field gradients and quadrupole couplings", "method": {"name": "r²SCAN", "program": "dft", "known_error": "In our tests on 74 crystals, 83 quadrupole couplings of various elements lay typically 10% from the measured ones, and within 25% four times in five, though small ones can be far off."}, "notes": ["The gradients are for atoms at rest. Vzz is the tensor's principal value of largest size. A coupling is the size of eQVzz/h, for the isotope's tabulated quadrupole moment Q (Stone, IAEA, INDC(NDS)-0833, 2021). A site's number counts its element's sites in the structure's order.", "Spin–orbit coupling is left out, which can move the gradients at and beside In. In our tests it moved some heavy elements' by next to nothing, and Bi's in Bi₂Se₃ by over half.", "The remaining notes are on the crystal's structure and ground state.", "Another structure of this formula, one from OQMD in space group I-42d, lies 7 meV per atom below the crystal.", "The gap in r²SCAN is typically 20 to 30% too narrow, by our tests."], "values": {"sites": {"Cs": {"Vzz_1e21_V_per_m2": -5.2, "asymmetry": 0.62, "isotope": "133Cs", "quadrupole_coupling_size_MHz": 0.431, "highest_NQR_line_MHz": 0.089}, "In": {"Vzz_1e21_V_per_m2": -4.01, "asymmetry": 0.17, "Vzz_axis": "at 26° to its shortest bond (to O)", "isotope": "115In", "quadrupole_coupling_size_MHz": 74.9, "highest_NQR_line_MHz": 12.5}, "O1": {"Vzz_1e21_V_per_m2": 8.53, "asymmetry": 0.37, "isotope": "17O", "quadrupole_coupling_size_MHz": 5.28, "highest_NQR_line_MHz": 1.54}, "O2": {"Vzz_1e21_V_per_m2": 8.56, "asymmetry": 0.36, "isotope": "17O", "quadrupole_coupling_size_MHz": 5.3, "highest_NQR_line_MHz": 1.55}}}, "structure": {"cell": {"a": 6.175, "b": 9.049, "c": 6.13}, "sites": [["Cs", "4a", 0.0155, 0.1237, 0], ["In", "4a", 0.0323, 0.6247, 0.014], ["O", "4a", 0.0144, 0.5663, 0.3393], ["O", "4a", 0.1544, 0.1927, 0.454]], "relaxed_in": "r²SCAN", "starting_structure": "a calculated one from the Alexandria database"}, "ground_state": {"method": "r²SCAN", "program": "dft", "energy_above_hull_meV_per_atom": 9, "magnetic_order": "none"}, "notes_on_the_results": {"notes": ["By Löwdin's projections, In's p orbital along the axis of Vzz holds 0.41 electrons, and the two across it 0.40 each on average. These counts move charge from anions to cations, so they compare only between sites with like neighbours, and to about 0.03 electron. In our tests an imbalance of under 0.2 electron followed the gradient poorly."]}, "run_times": {"this_property": ["r²SCAN single point with electric field gradients (16 atoms, 120 k-points): 27 s on 4 vCPUs (Intel Xeon).", "r²SCAN single point (16 atoms, 120 k-points): 61 s on 4 vCPUs (Intel Xeon).", "Together these used 5.9 vCPU-minutes."]}}